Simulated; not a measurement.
{"formula": "Sr2Pd3P3", "space_group": "Immm", "property": "surface energy and work function", "of": {"face": "(0 1 0)", "termination": "Sr2Pd3P3, with Sr2Pd3P3 at 2.12 Å beneath it as cut"}, "method": {"name": "r²SCAN on a slab", "program": "dft", "known_error": "In our r²SCAN tests, work functions were 0.2 eV too low on average and up to 0.7 (37 faces of 16 crystals), and five elements' mean surface energies within 21% of measurement; compounds' are untested."}, "notes": ["The surface stress is rough: in our test on one face of a metal, it went from 0.8 to 1.9 N/m with the mesh and the thickness.", "The cut breaks 19.4 Sr–P (3.18 to 3.28 Å), 11.1 Sr–Pd (3.14 to 3.25 Å), 5.5 Pd–P (2.52 to 2.53 Å) and 5.5 Pd–Pd (2.99 Å) bonds per nm², for the two new faces together.", "The slab is bare and stoichiometric. A learned potential (PET-OMat) chose its cut and starting positions, from which r²SCAN relaxed it. A reconstruction may have been missed, and no other thickness was tried.", "The remaining notes are on the crystal's structure and ground state.", "A measured crystal that otherwise matches it is reported with a distortion to a lower symmetry, which the calculated one lacks."], "values": {"surface_energy_J_per_m2": 1.19, "work_function_eV": 3.7, "tensile_surface_stress_averaged_over_directions_N_per_m": 1.1, "outer_atoms_move_out_from_slab_middle_A": {"P": {"least": -0.03, "greatest": 0.1}, "Pd": {"least": -0.32, "greatest": 0.23}, "Sr": {"least": -0.1, "greatest": 0.01}}}, "structure": {"cell": {"a": 4.201, "b": 4.242, "c": 34.35}, "sites": [["Sr", "4i", 0, 0, 0.1775], ["Sr", "4j", 0.5, 0, 0.0727], ["Pd", "2a", 0, 0, 0], ["Pd", "2c", 0.5, 0.5, 0], ["Pd", "4j", 0.5, 0, 0.2507], ["Pd", "4j", 0.5, 0, 0.3899], ["P", "4i", 0, 0, 0.2887], ["P", "4i", 0, 0, 0.3544], ["P", "4j", 0.5, 0, 0.46]], "relaxed_in": "r²SCAN", "starting_structure": "a measured one from the Crystallography Open Database", "slab": {"atoms": 80, "thickness_A": 10.6, "surface_cell": {"a": 4.2, "b": 34.35, "gamma": 90.0}}}, "ground_state": {"method": "r²SCAN", "program": "dft", "energy_above_hull_meV_per_atom": 0, "magnetic_order": "none"}, "notes_on_the_results": {"notes": ["The remaining notes are on the crystal's structure and ground state.", "The crystal's relaxation began in space group Pmmm with 32 atoms in the primitive cell, and ended within 0.03 Å of the higher symmetry of space group Immm."]}, "run_times": {"this_property": ["The learned potential PET-OMat, first guess at the structure, which DFT may not use (16 atoms): 8 s on 4 vCPUs (AMD EPYC).", "The learned potential PET-OMat, screening and relaxations of candidate slabs, 3 runs (at most 112 atoms): from 36 s (1 face) to 3.6 min (15 faces) on 16 vCPUs, summing to 5.0 min.", "r²SCAN relaxation in a fixed cell, 3 runs (cell with vacuum): from 2.9 min (64 atoms, 14 k-points, 5 steps) to 4.8 min (80 atoms, 18 k-points, 7 steps) on 16 vCPUs (Intel Xeon), summing to 11 min.", "r²SCAN single point, 6 runs: from 73 s (16 atoms, 806 k-points) to 5.3 min (80 atoms, 26 k-points, cell with vacuum) on 16 vCPUs, summing to 17 min.", "Together these used 8.7 vCPU-hours.", "These runs were for 3 cuts of its faces together."]}}